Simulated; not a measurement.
{"title": "F₂ breaking the Si–Ge back bond of (*Ge)(*GeH)(*Si)SiH, on Si₀.₅Ge₀.₅(100)-(2×1), with one H on each dimer atom, at site 2", "sort": "cleavage of a back bond", "process": "chemical etching, by neutral molecules or atoms in a vacuum, with no ions, light or solvent", "equation": "(*Ge)(*GeH)(*Si)SiH + F₂(g) → (*GeH)(*Si)SiHF + *GeF", "notation": "A star marks an atom that is bound to the rest of the solid, a dot a dangling bond, and (g) one molecule or atom in the gas.", "surface": "Si₀.₅Ge₀.₅(100)-(2×1), with one H on each dimer atom.", "molecules": ["F₂, fluorine"], "series": [{"series": "A molecule breaks one of a surface atom's bonds (the proton's relay: none; the surface: Si₀.₅Ge₀.₅(100)-(2×1), with one H on each dimer atom; the site: 2; the bond: to *Ge (a back bond); the atom's end groups: H; the atom's bonds to the solid: 3)", "what_changes": "the etchant", "here": "F₂"}, {"series": "A molecule breaks one of a surface atom's bonds (the etchant: F₂; the proton's relay: none; the surface: Si₀.₅Ge₀.₅(100)-(2×1), with one H on each dimer atom; the site: 2; the atom's end groups: H; the atom's bonds to the solid: 3; the kind of bond: one to the solid)", "what_changes": "the bond", "here": "to *Ge (a back bond)"}, {"series": "A molecule breaks one of a surface atom's bonds (the etchant: F₂; the proton's relay: none; the atom's end groups: H; the atom's bonds to the solid: 3; the kind of bond: one to the solid)", "what_changes": "the surface and its site, and where an atom has unlike bonds the one that breaks", "here": "Si₀.₅Ge₀.₅(100)-(2×1), with one H on each dimer atom; site 2; (*Ge)(*GeH)(*Si)SiH; bond to *Ge (a back bond)"}], "method": {"slab": "The slab was cut from the bulk crystal, with 7 atomic layers and an H-capped back. The lowest 2 layers and their H are held. For this record DFT relaxed all but the 32 held atoms of the slab's 80 (Ge₂₈Si₂₈H₂₄), in a periodic cell of 11.07 by 11.07 Å at 90° (1.22 nm²) that is 25 Å high. The cell's sides and the held atoms' places were set beforehand, with our DFT code, another plane-wave PAW code.", "dft": "Plane-wave PAW DFT in VASP 6.6.1, with a cutoff of 500 eV, a 2×2 mesh of k-points shifted from Γ by 0.5 and 0.5 of a step, Gaussian smearing of 0.01 eV and a dipole correction. Each gas is one molecule in a box, at the same cutoff. The PAW datasets are VASP's F_GW_new, Ge_GW, Ge_d, H_GW and Si, whose projectors are applied in real space on slabs. Of an element's two, the one with the d shell as valence is for its atoms in the bonds that the search named, those that leave, those bound to N, O or F before the step, and a gas's. Structures were converged on r²SCAN+rVV10's own forces, to 0.03 eV/Å unless a doubt says otherwise, by our optimiser, in which a learned potential only chooses the next point. Each energy is then a single point from a fresh start, with its total moment held at a whole number. Where a closed shell on a slab had orbitals that polarise easily, or a narrow gap, a start with opposed moments was tried too, and a triplet if that won, if the gap was narrow or, in r²SCAN+rVV10, if one atom had filled and empty levels close together. A molecule with a small gap was tried at other total moments. Other methods began from r²SCAN+rVV10's moments, and on a slab kept an open shell's total. The lowest state is given, and that search can miss a lower one. The values in HSE06-D3(BJ), rev-vdW-DF2 and RPBE are such single points on r²SCAN+rVV10's structures, and not those methods' own minima or saddles. RPBE has no dispersion term, so can put a state that dispersion binds, as it does a large adsorbed molecule, far too high. The values on a finer k-mesh are single points on the same structures. Short launches in RPBE start each run, seed its spins, and print the charges of r²SCAN+rVV10's orbitals, which they then hold still. Their energies and forces, of which VASP can warn, aren't used. HSE06's exact exchange is on VASP's coarser grid (PRECFOCK = Fast), which by an estimate puts about 1% of such cases off by 0.02 to 0.05 eV, or over 10% of a small value.", "search": "Paths were searched with the potential PET-MAD (PET-MAD-S 1.6, learned from r²SCAN without spin), with D3(BJ) added. From 1 choice of reacting atoms it relaxed 80 poses with the bonds half made, tried to climb from 16 of them to saddles, and drove the bonds from 26 other starts, and found 0 paths. A path, or another reaction altogether, may exist. Beside those counts, a second search from 40 new starts, with another learned potential, offered DFT no further path. Paths that begin after some other reaction were refused. That was so for 17 of the first search's tries, so another reaction may come first. Products with no other broken bond were also sought from every side of the bond. A further try sought open lines along which to lead the etchant to the bond, but none looked promising in PET-MAD, so DFT followed none.", "zero_point_terms": "They are harmonic, from the vibrations of 12 atoms at and around the reacting bonds, with all the others held. DFT's are from central differences of 0.03 Å, which soften the turning of an X–H, so that a free H₂'s or HF's reads up to about 200i cm⁻¹. "}, "known_errors": ["Where 17 saddles from the same search were set against experiments, mostly for small molecules on silicon and metals, r²SCAN+rVV10's energy from the gas was off by 0.38 eV on average (70% of their mean size), and too low in 16. Against seven measured activation energies of eliminations from silanes, halodisilanes and germanes in the gas, r²SCAN+rVV10 with zero-point terms was off by 0.18 eV on average (8%), and missed our mark on the changes between like reactions (0.28 eV off, or about 100% of their mean size). On those molecules ωB97M-V (7%) and CCSD(T) (5%) met our marks. The highest step of one atom's removal didn't predict the measured activation energies of eight whole etches of Si and SiO₂, and missed our mark. Three of those, all by halogens or their atoms, had a stage for which no path to a stable product was found, and the other five were off by 0.8 eV on average (about 80%). These checks, and any counts of repeated searches, are from calculations in our DFT code, another code. The quickest 26 of 28 steps that were searched afresh in both codes had the same sort of outcome, though in one a search found only a part of the path. Their r²SCAN+rVV10 barriers and other energies differed by a mean 0.018 eV (under 2%), and by at most 0.05 eV but for two reaction energies (0.13 and 0.28 eV), whose searches probably found different products. The other 2 weren't compared.", "In a random 44 steps with a whole barrier, a harder search from another seed moved that by a mean 0.04 eV (3%), and lowered no highest saddle by over 0.05 eV, but in two it found only a barrier 0.3 or 0.5 eV (5 or 48%) higher. Of eight with a partial or stray path, it lowered one by 1.05 eV (75% of those barriers' mean). Of 11 with no barrier, it gave a saddle in one. ", "Energies are electronic ones, extrapolated to no smearing, with no zero-point, thermal or entropy terms and no spin–orbit coupling. They hold for this slab and coverage, and the slab's size wasn't varied for this case."], "doubts": ["In this step both of the molecule's halves form new bonds. A step in which one atom is taken and the rest escapes as a radical wasn't searched, and may be easier.", "The alloy is one random arrangement, with each layer half Ge and every dimer Si–Ge, whereas Ge gathers at a real face."], "reacting_bonds": {"mechanism_searched": "The reacting Si atom gains F, and the Ge atom from which it parts gains F.", "where_the_product's_search_began": "directly", "bonds_to_form": ["Si49–F81", "Ge41–F82"], "bonds_to_break": ["F81–F82", "Si49–Ge41"]}, "outcome": "No path for this step was found, so the barrier is unknown. The search ended thus: “The search with the potential found no path.” The product is the lowest that a separate search with the potential found, relaxed by DFT.", "values": [{"quantity": "barrier", "definition": "No path was found.", "eV": null}, {"quantity": "reaction energy", "definition": "The energy of the surface after the step less that of the reactants apart. It's negative where the step releases energy.", "eV": {"r²SCAN+rVV10": -6.31, "HSE06-D3(BJ)": -6.08, "rev-vdW-DF2": -5.98, "RPBE": -5.44, "r²SCAN+rVV10 on a finer k-mesh": -6.3}, "agreement": "The slab's 3 methods with dispersion agree on the sign, and span 0.33 eV, or 5% of r²SCAN+rVV10's value. RPBE, without dispersion, has the same sign as r²SCAN+rVV10.", "zero_point_term_to_add_eV": {"r²SCAN+rVV10": 0.07}}], "states": {"about": "All of these are r²SCAN+rVV10's, unless a key names another method. An atom's number is its place in the cell, and a bonded neighbour is any atom within about 1.3 times the sum of the covalent radii, which at a saddle can be a mere contact. Energies count from the surface before the step, with any arriving gas far away. Stiff vibrations are the harmonic ones above 1300 cm⁻¹, of the atoms around the reacting bonds alone. A slab's gap and edges are those of the whole thin slab at its k-points, surface states and underside included, so they aren't the material's own. Those points omit Γ, so they can overstate even the slab's gap, and serve only to compare states. Where a molecule has no bound empty level, its LUMO is a state of its box. The dipole is the whole cell's, and is positive where its positive end is on top. Bader's charges are left out where their basins were doubtful, and on a slab with covalent bonds between like atoms, where their signs can mislead. Hirshfeld's are on another scale, and are usually several times smaller. ", "in_order": [{"state": "the surface before the step", "is": "a minimum", "lengths_Å": {"Si49–Ge41": 2.4}, "stiff_vibrations_per_cm": [2077, 2083, 2156], "bonded_neighbours_Å": {"Ge41": "Si49 2.40, Ge36 2.43, Ge56 2.45, Ge33 2.45", "Si49": "H73 1.49, Si42 2.36, Ge41 2.40, Ge52 2.45"}, "hirshfeld_charges_e": {"Ge41": -0.01, "Si49": 0.08}, "gap_eV": {"r²SCAN+rVV10": 1.68, "HSE06-D3(BJ)": 2.07}, "band_edges_from_the_vacuum_eV": {"r²SCAN+rVV10": {"highest_filled": -5.06, "lowest_empty": -3.38}, "HSE06-D3(BJ)": {"highest_filled": -5.26, "lowest_empty": -3.19}}, "dipole_e_Å": 0.01}, {"state": "the arriving gas", "is": "a molecule of F₂", "lengths_Å": {"F81–F82": 1.4}, "bonded_neighbours_Å": {"F81": "F82 1.40", "F82": "F81 1.40"}, "hirshfeld_charges_e": {"F81": 0.0, "F82": 0.0}, "homo_lumo_gap_eV": {"r²SCAN+rVV10": 4.66, "HSE06-D3(BJ)": 7.13}}, {"state": "the surface after the step", "is": "a minimum", "energy_eV": -6.31, "lengths_Å": {"Si49–F81": 1.6, "Ge41–F82": 1.8, "F81–F82": 2.45, "Si49–Ge41": 3.9}, "stiff_vibrations_per_cm": [2069, 2102, 2111], "bonded_neighbours_Å": {"Ge41": "F82 1.80, Ge33 2.41, Ge36 2.42, Ge56 2.42", "Si49": "H73 1.50, F81 1.60, Si42 2.41, Ge52 2.42", "F81": "Si49 1.60", "F82": "Ge41 1.80"}, "hirshfeld_charges_e": {"Ge41": 0.16, "Si49": 0.25, "F81": -0.2, "F82": -0.2}, "gap_eV": {"r²SCAN+rVV10": 1.8, "HSE06-D3(BJ)": 2.21}, "band_edges_from_the_vacuum_eV": {"r²SCAN+rVV10": {"highest_filled": -5.38, "lowest_empty": -3.58}, "HSE06-D3(BJ)": {"highest_filled": -5.61, "lowest_empty": -3.4}}, "dipole_e_Å": -0.2}]}, "structures": {"about": "Positions in Å of the reacting groups and the atoms that hold them, with the vacuum along +z. The minima and saddles are r²SCAN+rVV10's. The slab is periodic in its plane, so two bonded atoms may be printed a cell apart.", "the surface before the step": "Ge33 2.73 5.49 12.63; Ge36 5.54 2.78 12.38; Ge41 4.23 4.08 13.96; Si42 6.99 6.84 13.86; Si49 6.06 5.08 15.12; Ge52 7.77 3.32 15.17; Ge56 3.26 2.18 15.16; H73 5.72 5.49 16.52", "the surface after the step": "Ge33 2.61 5.51 12.50; Ge36 5.58 2.79 12.38; Ge41 3.96 3.95 13.75; Si42 7.08 6.84 14.03; Si49 6.93 5.30 15.88; Ge52 7.94 3.19 15.27; Ge56 3.22 2.14 15.18; H73 8.08 5.76 16.72; F81 5.77 5.27 16.99; F82 4.79 5.20 14.74"}, "run_times": ["search for the step's paths with the learned potential PET-MAD and D3(BJ), 2 runs (82 atoms): 556 to 3,785 s each on 16 vCPUs (AMD EPYC).", "starts for a second search with the learned potential PET-MAD and D3(BJ), 2 runs (82 atoms): 143 to 370 s each on 8 vCPUs (AMD EPYC, Intel Xeon).", "searches for saddles and their ends with a learned potential, and not DFT, 2 runs (82 atoms): 157 to 242 s each on one shared H100.", "search for the lowest product with the learned potential PET-MAD and D3(BJ) (82 atoms): 185 s on 16 vCPUs (AMD EPYC).", "r²SCAN+rVV10 relaxation in VASP, with the learned potential PET-MAD choosing the steps, 4 runs (80 to 82 atoms): 346 to 503 s each on 32 vCPUs (AMD EPYC, Intel Xeon).", "r²SCAN+rVV10 single point in VASP, after a rough start in RPBE, 11 runs (80 to 82 atoms): 219 to 7,292 s each on 32 vCPUs (AMD EPYC, Intel Xeon).", "r²SCAN+rVV10 relaxation of a molecule in VASP, with the learned potential PET-MAD choosing the steps (2 atoms): 123 s on 8 vCPUs (AMD EPYC).", "r²SCAN+rVV10 single point of a molecule in VASP, after a rough start in RPBE, 2 runs (2 atoms): 45 to 95 s each on 8 vCPUs (AMD EPYC).", "rev-vdW-DF2 single point of a molecule in VASP, after a rough start in RPBE (2 atoms): 82 s on 8 vCPUs (AMD EPYC).", "RPBE single point of a molecule in VASP, after a rough start in RPBE (2 atoms): 48 s on 8 vCPUs (AMD EPYC).", "HSE06-D3(BJ) single point of a molecule in VASP, after a rough start in RPBE (2 atoms): 30 s on 8 vCPUs (AMD EPYC).", "rev-vdW-DF2 single point in VASP, after a rough start in RPBE, 2 runs (80 to 82 atoms): 221 to 344 s each on 16 vCPUs (AMD EPYC, Intel Xeon).", "RPBE single point in VASP, after a rough start in RPBE, 2 runs (80 to 82 atoms): 185 to 219 s each on 16 vCPUs (AMD EPYC, Intel Xeon).", "HSE06-D3(BJ) single point in VASP, after a rough start in RPBE, 3 runs (80 to 82 atoms): 1,334 to 1,941 s each on 32 vCPUs (AMD EPYC, Intel Xeon).", "r²SCAN+rVV10 force constants by finite differences in VASP, 4 runs (80 to 82 atoms): 2,932 to 6,700 s each on 32 vCPUs (AMD EPYC, Intel Xeon).", "r²SCAN+rVV10 force constants by finite differences in VASP (2 atoms): 323 s on 8 vCPUs (AMD EPYC).", "r²SCAN+rVV10 search for saddles and their ends in VASP, with the learned potential PET-MAD choosing the steps, 2 runs (82 atoms): 9,941 to 12,392 s each on 32 vCPUs (AMD EPYC).", "rev-vdW-DF2 single point in VASP, after a rough start in RPBE (82 atoms): 437 s on 32 vCPUs (AMD EPYC).", "RPBE single point in VASP, after a rough start in RPBE (82 atoms): 217 s on 32 vCPUs (AMD EPYC).", "search for open lines to the bond with the learned potential PET-MAD and D3(BJ) (82 atoms): 559 s on 16 vCPUs (AMD EPYC).", "search for an intact product with the learned potential PET-MAD and D3(BJ) (82 atoms): 388 s on 16 vCPUs (AMD EPYC)."]}